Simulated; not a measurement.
{"formula": "TiV2Al", "space_group": "P4/mmm", "property": "relaxed structure and formation energy", "method": {"name": "r²SCAN", "program": "dft", "known_error": "On magnetic metals in our tests, it missed measured formation enthalpies by 0.08 eV per atom and volumes by 2% on average. Its competing phases and elements may have used any of our builds. Put on one zero, their energies agreed within 0.13 meV per atom in nine of ten, but about one magnetic run in fifty ended in another state."}, "notes": ["A learned potential took the relaxation's first steps, and DFT finished it. No distortion of lower symmetry was looked for, except any that an order of spins or orbitals brings, so the crystal may be unstable against one.", "The hull is built from a list of measured and predicted phases of these elements, in the same method. Most of those were relaxed by a learned potential and then loosely by DFT, which in a few left the potential's cell as it was.", "In our tests the cohesive energies of 22 transition metals missed by 0.4 eV per atom on average, and a compound carries its elements' errors in proportion.", "The states at the Fermi level are averaged over about 0.1 eV.", "The formation energy is relative to ω-Ti (lower in r²SCAN than its usual form), bcc V and fcc Al.", "r²SCAN can give a metal moments that are too large, or that the real one lacks, and can choose the wrong order."], "structure": {"cell": {"a": 3.764, "c": 4.272}, "sites": [["Ti", "1a", 0, 0, 0], ["V", "2e", 0, 0.5, 0.5], ["Al", "1c", 0.5, 0.5, 0]], "relaxed_in": "r²SCAN", "before_relaxation": {"source": "a calculated one from the Alexandria database", "space_group": "P4/mmm", "cell": {"a": 3.729, "c": 4.249}, "sites": [["Ti", "1a", 0, 0, 0], ["V", "2e", 0, 0.5, 0.5], ["Al", "1c", 0.5, 0.5, 0]]}}, "values": {"formation_energy_eV_per_atom": -0.193, "energy_above_hull_meV_per_atom": 90, "cohesive_energy_eV_per_atom": 4.6, "band_gap_eV": 0.0, "states_at_fermi_level_per_eV_per_atom": 0.73, "unenhanced_sommerfeld_coefficient_mJ_per_K2_per_mol_of_atoms": 1.73, "density_g_per_cm3": 4.85, "volume_Å3_per_atom": 15.13, "magnetic_order": "antiferromagnetic", "kind_of_order_is_decided_in_this_method": true, "net_moment_μB_per_formula_unit": 0.0, "dimensions_of_bonding": 3, "is_polar": false, "nearest_neighbours_Å": {"Ti–Al": 2.66, "V–V": 2.66}, "neighbours": {"Ti": "4 Al at 2.66 Å and 8 V at 2.85 Å [cuboctahedron]", "V": "4 V at 2.66 Å, 4 Ti at 2.85 Å and 4 Al at 2.85 Å [cuboctahedron]", "Al": "4 Ti at 2.66 Å and 8 V at 2.85 Å [cuboctahedron]"}, "shortest_distances_of_other_pairs_Å": {"Ti–Ti": 3.76, "Al–Al": 3.76}, "lowest_mixture_of_other_formulas": [{"formula": "V3Al", "space_group": "Fm-3m", "share_of_atoms": 0.667, "formation_energy_eV_per_atom": -0.278, "structure_is_from": "our own calculations"}, {"formula": "Ti3Al", "space_group": "P6_3/mmc", "share_of_atoms": 0.333, "formation_energy_eV_per_atom": -0.296, "structure_is_from": "the Materials Project"}], "energy_above_that_mixture_meV_per_atom": 90}, "notes_on_the_results": {"notes": ["Another structure of this formula, one built by analogy with a form of Mn₂TiAl, in space group Fm-3m, lies 52 meV per atom below the crystal. That structure has a formation energy of −0.245 eV per atom and 15.4 Å³ per atom, and is listed with 4 atoms in its primitive cell. On its own mesh of k-points, that structure's gap is zero in r²SCAN."]}, "run_times": {"relaxation_and_ground_state": ["The learned potential PET-OMat, first guess at the structure, which DFT may not use (4 atoms): 11 s on 4 vCPUs (AMD EPYC).", "r²SCAN single point, 18 runs: from 7 s (4 atoms, 150 k-points, spin-polarised) to 31 s (16 atoms, 180 k-points, spin-polarised, light settings) on 4 vCPUs (Intel Xeon), summing to 4.4 min.", "r²SCAN relaxation, 2 runs (4 atoms, 588 k-points, spin-polarised, 6 steps): 18 to 23 s each on 4 vCPUs (Intel Xeon).", "r²SCAN relaxation, 5 runs (spin-polarised): from 11 s (4 atoms, 3,600 k-points, 4 steps) to 30 s (4 atoms, 3,380 k-points, 5 steps) on 16 vCPUs (Intel Xeon), summing to 82 s.", "r²SCAN single point, 4 runs (spin-polarised, light settings): from 35 s (8 atoms, 384 k-points) to 2.6 min (16 atoms, 180 k-points) on 4 vCPUs (Intel Xeon), summing to 4.6 min.", "r²SCAN single point with band energies (4 atoms, 3,380 k-points, bands at 570 k-points, spin-polarised): 20 s on 16 vCPUs (Intel Xeon).", "Together these used 67 vCPU-minutes."]}}